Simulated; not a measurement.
{"formula": "TiS3", "space_group": "P2_1/m", "property": "the optical frequencies, with the atoms that move in each", "method": {"name": "lattice dynamics at Γ, starting from the crystal as relaxed in BLYP", "program": "our DFT code", "run_in": "BLYP", "as_run": ["Our DFT code calculated the vibrations at Γ by perturbation theory in BLYP, for the relaxed crystal."], "in_general": "The harmonic frequencies at the zone centre of the primitive cell are calculated in the ground state's own method and magnetic order, for a metal or an insulator. They leave out the longitudinal shift, anharmonicity and the rest of the zone, so they can't show that a crystal is stable. Against 15 or more crystals' measurements, r²SCAN's and HSE06's highest frequency was typically 2 or 3% off, more if soft. Our DFT code gives the force constants, or VASP the forces on displaced atoms, from which our own scripts take them. The scripts impose the crystal's symmetry and the acoustic sum rule, and find the modes."}, "notes": ["Our DFT code calculated the vibrations at Γ by perturbation theory in BLYP, for the relaxed crystal."], "caution": "Some of these results are doubtful; see the notes after them.", "structure": {"cell": {"a": 5.202, "b": 3.489, "c": 14.024, "beta": 92.92}, "sites": [["Ti", "2e", 0.2367, 0.25, 0.4034], ["S", "2e", -0.0231, 0.25, 0.7058], ["S", "2e", 0.5795, 0.25, 0.7058], ["S", "2e", 0.7458, 0.25, 0.4694]], "relaxed_in": "BLYP", "starting_structure": "a measured one from the Crystallography Open Database"}, "values": {"lowest_optical_vibration_at_Γ_in_cm⁻¹": 52, "highest_vibration_at_Γ_without_the_longitudinal_shift_in_cm⁻¹": 530}, "notes_on_the_results": {"notes": ["Optical vibrations at Γ in cm⁻¹, each with the element that has the largest share of its kinetic energy: 52 (100% S), 61 (100% S), 65 (71% S), 90 (77% S), 91 (94% S), 100 (71% S), 146 (73% S), 161 (95% S), 190 (99% S), 202 (91% S), 228 (62% Ti), 230 (66% Ti), 246 (91% S), 274 (85% S), 274 (62% S), 276 (79% S), 284 (56% Ti), 330 (50% S), 365 (51% S), 529 (98% S), 530 (98% S). In a polar crystal these are the transverse frequencies.", "Each element's frequency in cm⁻¹, if one of its atoms moved in every primitive cell, all in step, with the other atoms held, as a root mean square over sites and directions: Ti 232 and S 249. That leaves out the forces between an atom and its own copies, the nearest 3.5 Å away, so an atom that moved alone could be far faster. The root mean square of all the frequencies at Γ, with the three acoustic ones as zero, is 245 cm⁻¹."], "on_the_method": {"caveats": ["Its layers, chains or molecules are all but unbound in this functional, so its volume probably depends on where the relaxation stopped."]}}, "run_times": {"this_calculation": ["Our DFT code, BLYP DFPT Γ-point phonons with their ground state, 2 runs (8 atoms): 76 s (144 k-points) and 2.1 min (576 k-points, cell with vacuum) on 16 vCPUs."]}}